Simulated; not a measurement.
{"series": "Core levels after adsorption of HNMe2 on the metals, nitrides and oxides that meet in selective deposition", "what_changes": "the surface", "about": "These values are gathered from the members' own records, and the series may have further members that aren't given here. A pair of members is compared in the methods that have both. The methods disagree on it if two put it in opposite orders, each by more than any stated margin, and it's otherwise too close to tell if one is within that margin. Signs are counted likewise. A percentage is null where the mean size is within the margin. Agreement between methods doesn't show that they're right.", "quantities": [{"quantity": "N 1s binding energy from the Fermi level, in eV", "methods_and_checks": ["Plane-wave PAW DFT in VASP 6.6.1, as the difference of total energies with and without a core hole, corrected on a surface for the hole's periodic images. Each functional takes the same structure, which r²SCAN+rVV10 in our DFT code relaxed, mostly from a learned potential's proposal. Each element's binding energies are tied to one measured line, so the functionals' agreement on their size shows little, and it's their changes between members that test them. The runs have a frozen core, and on our test molecules r²SCAN's 2p shifts of Al, Si, P and S were on average 6 to 7% larger than all-electron PySCF's, by up to 0.6 eV, and some metals' were off by as large a share or more. A small shift whose initial- and final-state parts nearly cancel can be off by a larger one. A member with unlike atoms of an element gives the sort that its note names. Unless the quantity names an element, that atom can be of another element from one member to the next, as the one that binds comes first. Outside metals each face has its own zero, its vacuum level, so a change of binding energy between faces includes that of their potentials, and spectra wouldn't show it as it stands. Members can differ in their site and coverage, and their own records have the known errors."], "members": [{"member": "bare Cu(111)", "note": "1s of N in HNMe2, bonded to H and 2 C, and to Cu of the surface; its sort is unchecked against measurements", "r²SCAN": 399.85, "RPBE": 399.89, "PBEsol": 399.88}, {"member": "bare Co(0001)", "note": "1s of N in HNMe2, bonded to H and 2 C, and to Co of the surface; its sort is unchecked against measurements", "r²SCAN": 399.82, "RPBE": 399.87, "PBEsol": 399.88}, {"member": "bare Ru(0001)", "note": "1s of N in HNMe2, bonded to H and 2 C, and to Ru of the surface; its sort is unchecked against measurements", "r²SCAN": 399.89, "RPBE": 399.91, "PBEsol": 399.92}, {"member": "Ru(0001), with a quarter layer of O in hcp hollows (2×2)", "note": "1s of N in HNMe2, bonded to H and 2 C, and to Ru of the surface; its sort is unchecked against measurements", "r²SCAN": 399.75, "RPBE": 399.79, "PBEsol": 399.8}, {"member": "bare Mo(110)", "note": "1s of N in HNMe2, bonded to H and 2 C, and to Mo of the surface; its sort is unchecked against measurements", "r²SCAN": 400.08, "RPBE": 400.08, "PBEsol": 400.1}, {"member": "Mo(110), with half a layer of O in threefold hollows (2×1)", "note": "1s of N in HNMe2, bonded to H and 2 C, and to Mo of the surface; its sort is unchecked against measurements", "r²SCAN": 399.94, "RPBE": 399.98, "PBEsol": 400.0}, {"member": "bare W(110)", "note": "1s of N in HNMe2, bonded to H and 2 C, and to W of the surface; its sort is unchecked against measurements", "r²SCAN": 400.08, "RPBE": 400.13, "PBEsol": 400.16}, {"member": "bare TiN(100)", "note": "1s of N in HNMe2, bonded to H and 2 C, and to Ti of the surface; its own record has a doubt; its sort is unchecked against measurements. With a hole in every cell the work function is under 2 eV, so the species probably draws too many electrons.", "r²SCAN": 401.11, "RPBE": 401.03, "PBEsol": 401.04}, {"member": "TiN(111), with a full layer of O in the places of the next N, and H on one O in three", "note": "1s of N in HNMe2, bonded to 2 H and 2 C; its own record has a doubt; its sort is unchecked against measurements. With a hole in every cell the work function is under 2 eV, so the species probably draws too many electrons.", "r²SCAN": 401.77, "RPBE": 401.64, "PBEsol": 401.7}], "agreement": {"margin": 0.1, "all methods": {"on_each_member's_sign": {"agree": 9, "disagree": 0}, "on_each_pair's_order": {"agree": 27, "disagree": 0, "too_close_to_tell": 9}}, "RPBE against r²SCAN": {"on_each_member's_sign": {"agree": 9, "disagree": 0}, "on_each_pair's_order": {"agree": 27, "disagree": 0, "too_close_to_tell": 9}, "mean_difference": 0.00333, "mean_absolute_difference_as_percent_of_the_mean_size": 0.0, "mean_absolute_difference_in_changes_between_members_as_percent_of_their_mean_size": 9.6}, "PBEsol against r²SCAN": {"on_each_member's_sign": {"agree": 9, "disagree": 0}, "on_each_pair's_order": {"agree": 27, "disagree": 0, "too_close_to_tell": 9}, "mean_difference": 0.0211, "mean_absolute_difference_as_percent_of_the_mean_size": 0.0, "mean_absolute_difference_in_changes_between_members_as_percent_of_their_mean_size": 8.7}}}, {"quantity": "shift from free HNMe2's N bonded to H and 2 C, in eV", "methods_and_checks": ["Plane-wave PAW DFT in VASP 6.6.1, as the difference of total energies with and without a core hole, corrected on a surface for the hole's periodic images. Each functional takes the same structure, which r²SCAN+rVV10 in our DFT code relaxed, mostly from a learned potential's proposal. Each element's binding energies are tied to one measured line, so the functionals' agreement on their size shows little, and it's their changes between members that test them. The runs have a frozen core, and on our test molecules r²SCAN's 2p shifts of Al, Si, P and S were on average 6 to 7% larger than all-electron PySCF's, by up to 0.6 eV, and some metals' were off by as large a share or more. A small shift whose initial- and final-state parts nearly cancel can be off by a larger one. A member with unlike atoms of an element gives the sort that its note names. Unless the quantity names an element, that atom can be of another element from one member to the next, as the one that binds comes first. Outside metals each face has its own zero, its vacuum level, so a change of binding energy between faces includes that of their potentials, and spectra wouldn't show it as it stands. Members can differ in their site and coverage, and their own records have the known errors."], "members": [{"member": "bare Cu(111)", "note": "1s of N in HNMe2, bonded to H and 2 C, and to Cu of the surface; counted from free HNMe2's N bonded to H and 2 C; its sort is unchecked against measurements", "r²SCAN": -0.16, "RPBE": -0.34, "PBEsol": -0.16}, {"member": "bare Co(0001)", "note": "1s of N in HNMe2, bonded to H and 2 C, and to Co of the surface; counted from free HNMe2's N bonded to H and 2 C; its sort is unchecked against measurements", "r²SCAN": -0.02, "RPBE": -0.18, "PBEsol": 0.02}, {"member": "bare Ru(0001)", "note": "1s of N in HNMe2, bonded to H and 2 C, and to Ru of the surface; counted from free HNMe2's N bonded to H and 2 C; its sort is unchecked against measurements", "r²SCAN": 0.08, "RPBE": -0.06, "PBEsol": 0.13}, {"member": "Ru(0001), with a quarter layer of O in hcp hollows (2×2)", "note": "1s of N in HNMe2, bonded to H and 2 C, and to Ru of the surface; counted from free HNMe2's N bonded to H and 2 C; its sort is unchecked against measurements", "r²SCAN": 0.1, "RPBE": -0.03, "PBEsol": 0.14}, {"member": "bare Mo(110)", "note": "1s of N in HNMe2, bonded to H and 2 C, and to Mo of the surface; counted from free HNMe2's N bonded to H and 2 C; its sort is unchecked against measurements", "r²SCAN": -0.15, "RPBE": -0.31, "PBEsol": -0.13}, {"member": "Mo(110), with half a layer of O in threefold hollows (2×1)", "note": "1s of N in HNMe2, bonded to H and 2 C, and to Mo of the surface; counted from free HNMe2's N bonded to H and 2 C; its sort is unchecked against measurements", "r²SCAN": 0.17, "RPBE": 0.04, "PBEsol": 0.19}, {"member": "bare W(110)", "note": "1s of N in HNMe2, bonded to H and 2 C, and to W of the surface; counted from free HNMe2's N bonded to H and 2 C; its sort is unchecked against measurements", "r²SCAN": 0.13, "RPBE": -0.03, "PBEsol": 0.11}, {"member": "bare TiN(100)", "note": "1s of N in HNMe2, bonded to H and 2 C, and to Ti of the surface; counted from free HNMe2's N bonded to H and 2 C; its own record has a doubt; its sort is unchecked against measurements. With a hole in every cell the work function is under 2 eV, so the species probably draws too many electrons.", "r²SCAN": -1.04, "RPBE": -1.18, "PBEsol": -1.02}, {"member": "TiN(111), with a full layer of O in the places of the next N, and H on one O in three", "note": "1s of N in HNMe2, bonded to 2 H and 2 C; counted from free HNMe2's N bonded to H and 2 C; its own record has a doubt; its sort is unchecked against measurements. With a hole in every cell the work function is under 2 eV, so the species probably draws too many electrons.", "r²SCAN": 0.39, "RPBE": 0.15, "PBEsol": 0.29}, {"member": "hydroxylated monoclinic HfO₂(-111), with 2.3 terminal OH and 2.3 bridging OH per nm²", "note": "1s of N in HNMe2, bonded to H and 2 C, and to Hf of the surface; counted from free HNMe2's N bonded to H and 2 C; its sort is unchecked against measurements", "r²SCAN": -0.3, "HSE06": -0.22, "PBEsol": -0.35}, {"member": "amorphous SiO₂ with 4.1 OH per nm²", "note": "1s of N in HNMe2 (which has no bond to the surface), bonded to H and 2 C; counted from free HNMe2's N bonded to H and 2 C; its sort is unchecked against measurements", "r²SCAN": 1.01, "HSE06": 1.04, "PBEsol": 0.98}, {"member": "α-cristobalite SiO₂(101) with 4.9 single silanols per nm²", "note": "1s of N in HNMe2 (which has no bond to the surface), bonded to H and 2 C; counted from free HNMe2's N bonded to H and 2 C; its sort is unchecked against measurements", "r²SCAN": 0.35, "HSE06": 0.37, "PBEsol": 0.33}], "agreement": {"margin": 0.1, "all methods": {"on_each_member's_sign": {"agree": 7, "disagree": 0, "too_close_to_tell": 5}, "on_each_pair's_order": {"agree": 55, "disagree": 0, "too_close_to_tell": 11}}, "PBEsol against r²SCAN": {"on_each_member's_sign": {"agree": 9, "disagree": 0, "too_close_to_tell": 3}, "on_each_pair's_order": {"agree": 55, "disagree": 0, "too_close_to_tell": 11}, "mean_difference": -0.0025, "mean_absolute_difference_as_percent_of_the_mean_size": 10.5, "mean_absolute_difference_in_changes_between_members_as_percent_of_their_mean_size": 9.6}, "RPBE against r²SCAN": {"on_each_member's_sign": {"agree": 4, "disagree": 0, "too_close_to_tell": 5}, "on_each_pair's_order": {"agree": 28, "disagree": 0, "too_close_to_tell": 8}, "mean_difference": -0.16, "mean_absolute_difference_as_percent_of_the_mean_size": 64.3, "mean_absolute_difference_in_changes_between_members_as_percent_of_their_mean_size": 8.8}, "HSE06 against r²SCAN": {"on_each_member's_sign": {"agree": 3, "disagree": 0}, "on_each_pair's_order": {"agree": 3, "disagree": 0}, "mean_difference": 0.0433, "mean_absolute_difference_as_percent_of_the_mean_size": 7.8, "mean_absolute_difference_in_changes_between_members_as_percent_of_their_mean_size": 4.6}}}, {"quantity": "C 1s binding energy from the Fermi level, in eV", "methods_and_checks": ["Plane-wave PAW DFT in VASP 6.6.1, as the difference of total energies with and without a core hole, corrected on a surface for the hole's periodic images. Each functional takes the same structure, which r²SCAN+rVV10 in our DFT code relaxed, mostly from a learned potential's proposal. Each element's binding energies are tied to one measured line, so the functionals' agreement on their size shows little, and it's their changes between members that test them. The runs have a frozen core, and on our test molecules r²SCAN's 2p shifts of Al, Si, P and S were on average 6 to 7% larger than all-electron PySCF's, by up to 0.6 eV, and some metals' were off by as large a share or more. A small shift whose initial- and final-state parts nearly cancel can be off by a larger one. A member with unlike atoms of an element gives the sort that its note names. Unless the quantity names an element, that atom can be of another element from one member to the next, as the one that binds comes first. Outside metals each face has its own zero, its vacuum level, so a change of binding energy between faces includes that of their potentials, and spectra wouldn't show it as it stands. Members can differ in their site and coverage, and their own records have the known errors."], "members": [{"member": "bare Cu(111)", "note": "1s of C in HNMe2, bonded to 3 H and N; its sort is unchecked against measurements", "r²SCAN": 285.82, "RPBE": 285.82, "PBEsol": 285.7}, {"member": "bare Co(0001)", "note": "1s of C in HNMe2, bonded to 3 H and N; its sort is unchecked against measurements", "r²SCAN": 285.67, "RPBE": 285.71, "PBEsol": 285.59}, {"member": "bare Ru(0001)", "note": "1s of C in HNMe2, bonded to 3 H and N; its sort is unchecked against measurements", "r²SCAN": 285.58, "RPBE": 285.55, "PBEsol": 285.44}, {"member": "Ru(0001), with a quarter layer of O in hcp hollows (2×2)", "note": "1s of C in HNMe2, bonded to 3 H and N; its sort is unchecked against measurements", "r²SCAN": 285.45, "RPBE": 285.47, "PBEsol": 285.35}, {"member": "bare Mo(110)", "note": "1s of C in HNMe2, bonded to 3 H and N; its sort is unchecked against measurements", "r²SCAN": 285.89, "RPBE": 285.84, "PBEsol": 285.74}, {"member": "Mo(110), with half a layer of O in threefold hollows (2×1)", "note": "1s of C in HNMe2, bonded to 3 H and N; its sort is unchecked against measurements", "r²SCAN": 285.74, "RPBE": 285.75, "PBEsol": 285.65}, {"member": "bare W(110)", "note": "1s of C in HNMe2, bonded to 3 H and N; its sort is unchecked against measurements", "r²SCAN": 285.76, "RPBE": 285.75, "PBEsol": 285.68}, {"member": "bare TiN(100)", "note": "1s of C in HNMe2, bonded to 3 H and N; its own record has a doubt; its sort is unchecked against measurements. With a hole in every cell the work function is under 2 eV, so the species probably draws too many electrons.", "r²SCAN": 287.18, "RPBE": 287.03, "PBEsol": 286.97}, {"member": "TiN(111), with a full layer of O in the places of the next N, and H on one O in three", "note": "1s of C in HNMe2, bonded to 3 H and N; its own record has a doubt; its sort is unchecked against measurements. With a hole in every cell the work function is under 2 eV, so the species probably draws too many electrons.", "r²SCAN": 287.48, "RPBE": 287.27, "PBEsol": 287.28}], "agreement": {"margin": 0.1, "all methods": {"on_each_member's_sign": {"agree": 9, "disagree": 0}, "on_each_pair's_order": {"agree": 26, "disagree": 0, "too_close_to_tell": 10}}, "RPBE against r²SCAN": {"on_each_member's_sign": {"agree": 9, "disagree": 0}, "on_each_pair's_order": {"agree": 26, "disagree": 0, "too_close_to_tell": 10}, "mean_difference": -0.0422, "mean_absolute_difference_as_percent_of_the_mean_size": 0.0, "mean_absolute_difference_in_changes_between_members_as_percent_of_their_mean_size": 12.4}, "PBEsol against r²SCAN": {"on_each_member's_sign": {"agree": 9, "disagree": 0}, "on_each_pair's_order": {"agree": 26, "disagree": 0, "too_close_to_tell": 10}, "mean_difference": -0.13, "mean_absolute_difference_as_percent_of_the_mean_size": 0.0, "mean_absolute_difference_in_changes_between_members_as_percent_of_their_mean_size": 7.7}}}, {"quantity": "shift from free HNMe2's C bonded to 3 H and N, in eV", "methods_and_checks": ["Plane-wave PAW DFT in VASP 6.6.1, as the difference of total energies with and without a core hole, corrected on a surface for the hole's periodic images. Each functional takes the same structure, which r²SCAN+rVV10 in our DFT code relaxed, mostly from a learned potential's proposal. Each element's binding energies are tied to one measured line, so the functionals' agreement on their size shows little, and it's their changes between members that test them. The runs have a frozen core, and on our test molecules r²SCAN's 2p shifts of Al, Si, P and S were on average 6 to 7% larger than all-electron PySCF's, by up to 0.6 eV, and some metals' were off by as large a share or more. A small shift whose initial- and final-state parts nearly cancel can be off by a larger one. A member with unlike atoms of an element gives the sort that its note names. Unless the quantity names an element, that atom can be of another element from one member to the next, as the one that binds comes first. Outside metals each face has its own zero, its vacuum level, so a change of binding energy between faces includes that of their potentials, and spectra wouldn't show it as it stands. Members can differ in their site and coverage, and their own records have the known errors."], "members": [{"member": "bare Cu(111)", "note": "1s of C in HNMe2, bonded to 3 H and N; counted from free HNMe2's C bonded to 3 H and N; its sort is unchecked against measurements", "r²SCAN": -0.73, "RPBE": -0.92, "PBEsol": -0.79}, {"member": "bare Co(0001)", "note": "1s of C in HNMe2, bonded to 3 H and N; counted from free HNMe2's C bonded to 3 H and N; its sort is unchecked against measurements", "r²SCAN": -0.72, "RPBE": -0.86, "PBEsol": -0.71}, {"member": "bare Ru(0001)", "note": "1s of C in HNMe2, bonded to 3 H and N; counted from free HNMe2's C bonded to 3 H and N; its sort is unchecked against measurements", "r²SCAN": -0.77, "RPBE": -0.94, "PBEsol": -0.8}, {"member": "Ru(0001), with a quarter layer of O in hcp hollows (2×2)", "note": "1s of C in HNMe2, bonded to 3 H and N; counted from free HNMe2's C bonded to 3 H and N; its sort is unchecked against measurements", "r²SCAN": -0.74, "RPBE": -0.86, "PBEsol": -0.75}, {"member": "bare Mo(110)", "note": "1s of C in HNMe2, bonded to 3 H and N; counted from free HNMe2's C bonded to 3 H and N; its sort is unchecked against measurements", "r²SCAN": -0.88, "RPBE": -1.06, "PBEsol": -0.93}, {"member": "Mo(110), with half a layer of O in threefold hollows (2×1)", "note": "1s of C in HNMe2, bonded to 3 H and N; counted from free HNMe2's C bonded to 3 H and N; its sort is unchecked against measurements", "r²SCAN": -0.57, "RPBE": -0.7, "PBEsol": -0.6}, {"member": "bare W(110)", "note": "1s of C in HNMe2, bonded to 3 H and N; counted from free HNMe2's C bonded to 3 H and N; its sort is unchecked against measurements", "r²SCAN": -0.73, "RPBE": -0.92, "PBEsol": -0.81}, {"member": "bare TiN(100)", "note": "1s of C in HNMe2, bonded to 3 H and N; counted from free HNMe2's C bonded to 3 H and N; its own record has a doubt; its sort is unchecked against measurements. With a hole in every cell the work function is under 2 eV, so the species probably draws too many electrons.", "r²SCAN": -1.52, "RPBE": -1.7, "PBEsol": -1.54}, {"member": "TiN(111), with a full layer of O in the places of the next N, and H on one O in three", "note": "1s of C in HNMe2, bonded to 3 H and N; counted from free HNMe2's C bonded to 3 H and N; its own record has a doubt; its sort is unchecked against measurements. With a hole in every cell the work function is under 2 eV, so the species probably draws too many electrons.", "r²SCAN": -0.45, "RPBE": -0.73, "PBEsol": -0.57}, {"member": "hydroxylated monoclinic HfO₂(-111), with 2.3 terminal OH and 2.3 bridging OH per nm²", "note": "1s of C in HNMe2, bonded to 3 H and N; counted from free HNMe2's C bonded to 3 H and N; its sort is unchecked against measurements", "r²SCAN": -0.79, "HSE06": -0.76, "PBEsol": -0.85}, {"member": "amorphous SiO₂ with 4.1 OH per nm²", "note": "1s of C in HNMe2 (which has no bond to the surface), bonded to 3 H and N; counted from free HNMe2's C bonded to 3 H and N; its sort is unchecked against measurements", "r²SCAN": 0.05, "HSE06": 0.06, "PBEsol": -0.01}, {"member": "α-cristobalite SiO₂(101) with 4.9 single silanols per nm²", "note": "1s of C in HNMe2 (which has no bond to the surface), bonded to 3 H and N; counted from free HNMe2's C bonded to 3 H and N; its sort is unchecked against measurements", "r²SCAN": -0.08, "HSE06": -0.08, "PBEsol": -0.13}], "agreement": {"margin": 0.1, "all methods": {"on_each_member's_sign": {"agree": 10, "disagree": 0, "too_close_to_tell": 2}, "on_each_pair's_order": {"agree": 49, "disagree": 0, "too_close_to_tell": 17}}, "PBEsol against r²SCAN": {"on_each_member's_sign": {"agree": 10, "disagree": 0, "too_close_to_tell": 2}, "on_each_pair's_order": {"agree": 49, "disagree": 0, "too_close_to_tell": 17}, "mean_difference": -0.0467, "mean_absolute_difference_as_percent_of_the_mean_size": 7.2, "mean_absolute_difference_in_changes_between_members_as_percent_of_their_mean_size": 9.2}, "RPBE against r²SCAN": {"on_each_member's_sign": {"agree": 9, "disagree": 0}, "on_each_pair's_order": {"agree": 25, "disagree": 0, "too_close_to_tell": 11}, "mean_difference": -0.176, "mean_absolute_difference_as_percent_of_the_mean_size": 22.2, "mean_absolute_difference_in_changes_between_members_as_percent_of_their_mean_size": 17.5}, "HSE06 against r²SCAN": {"on_each_member's_sign": {"agree": 1, "disagree": 0, "too_close_to_tell": 2}, "on_each_pair's_order": {"agree": 3, "disagree": 0}, "mean_difference": 0.0133, "mean_absolute_difference_as_percent_of_the_mean_size": 4.3, "mean_absolute_difference_in_changes_between_members_as_percent_of_their_mean_size": 3.6}}}, {"quantity": "shift from the substrate's own line, of a surface atom that the species has changed, in eV", "methods_and_checks": ["Plane-wave PAW DFT in VASP 6.6.1, as the difference of total energies with and without a core hole, corrected on a surface for the hole's periodic images. Each functional takes the same structure, which r²SCAN+rVV10 in our DFT code relaxed, mostly from a learned potential's proposal. Each element's binding energies are tied to one measured line, so the functionals' agreement on their size shows little, and it's their changes between members that test them. The runs have a frozen core, and on our test molecules r²SCAN's 2p shifts of Al, Si, P and S were on average 6 to 7% larger than all-electron PySCF's, by up to 0.6 eV, and some metals' were off by as large a share or more. A small shift whose initial- and final-state parts nearly cancel can be off by a larger one. A member with unlike atoms of an element gives the sort that its note names. Unless the quantity names an element, that atom can be of another element from one member to the next, as the one that binds comes first. Outside metals each face has its own zero, its vacuum level, so a change of binding energy between faces includes that of their potentials, and spectra wouldn't show it as it stands. Members can differ in their site and coverage, and their own records have the known errors."], "members": [{"member": "bare Cu(111)", "note": "2p3/2 of surface Cu bonded to 9 Cu, and to N of the species; its sort is unchecked against measurements", "r²SCAN": -0.33, "RPBE": -0.32, "PBEsol": -0.32}, {"member": "bare Co(0001)", "note": "2p3/2 of surface Co bonded to 9 Co, and to N of the species; its own record has a doubt; its sort is unchecked against measurements", "r²SCAN": -0.07, "RPBE": -0.11, "PBEsol": -0.11}, {"member": "bare Ru(0001)", "note": "3d5/2 of surface Ru bonded to 9 Ru, and to N of the species; its sort is unchecked against measurements", "r²SCAN": -0.16, "RPBE": -0.17, "PBEsol": -0.14}, {"member": "Ru(0001), with a quarter layer of O in hcp hollows (2×2)", "note": "3d5/2 of surface Ru bonded to 9 Ru, and to N of the species; its sort is unchecked against measurements", "r²SCAN": -0.33, "RPBE": -0.31, "PBEsol": -0.28}, {"member": "bare Mo(110)", "note": "3d5/2 of surface Mo bonded to 10 Mo, and to N of the species; its sort is unchecked against measurements", "r²SCAN": -0.05, "RPBE": -0.09, "PBEsol": -0.08}, {"member": "Mo(110), with half a layer of O in threefold hollows (2×1)", "note": "3d5/2 of surface Mo bonded to O and 10 Mo, and to N of the species; its sort is unchecked against measurements", "r²SCAN": 0.27, "RPBE": 0.22, "PBEsol": 0.23}, {"member": "bare W(110)", "note": "4f7/2 of surface W bonded to 10 W, and to N of the species; its sort is unchecked against measurements", "r²SCAN": -0.06, "RPBE": -0.07, "PBEsol": -0.06}, {"member": "bare TiN(100)", "note": "2p3/2 of surface Ti bonded to 5 N, and to N of the species; its sort is unchecked against measurements", "r²SCAN": 0.17, "RPBE": 0.13, "PBEsol": 0.13}, {"member": "hydroxylated monoclinic HfO₂(-111), with 2.3 terminal OH and 2.3 bridging OH per nm²", "note": "4f7/2 of surface Hf bonded to 6 O, and to N of the species; its sort is unchecked against measurements", "r²SCAN": 0.13, "HSE06": 0.15, "PBEsol": 0.12}], "agreement": {"margin": 0.1, "all methods": {"on_each_member's_sign": {"agree": 6, "disagree": 0, "too_close_to_tell": 3}, "on_each_pair's_order": {"agree": 27, "disagree": 0, "too_close_to_tell": 9}}, "PBEsol against r²SCAN": {"on_each_member's_sign": {"agree": 6, "disagree": 0, "too_close_to_tell": 3}, "on_each_pair's_order": {"agree": 27, "disagree": 0, "too_close_to_tell": 9}, "mean_difference": -0.00889, "mean_absolute_difference_as_percent_of_the_mean_size": 15.3, "mean_absolute_difference_in_changes_between_members_as_percent_of_their_mean_size": 14.9}, "RPBE against r²SCAN": {"on_each_member's_sign": {"agree": 5, "disagree": 0, "too_close_to_tell": 3}, "on_each_pair's_order": {"agree": 20, "disagree": 0, "too_close_to_tell": 8}, "mean_difference": -0.02, "mean_absolute_difference_as_percent_of_the_mean_size": 15.3, "mean_absolute_difference_in_changes_between_members_as_percent_of_their_mean_size": 12.2}}}, {"quantity": "N 1s binding energy from the clean face's vacuum level, in eV", "methods_and_checks": ["Plane-wave PAW DFT in VASP 6.6.1, as the difference of total energies with and without a core hole, corrected on a surface for the hole's periodic images. Each functional takes the same structure, which r²SCAN+rVV10 in our DFT code relaxed, mostly from a learned potential's proposal. Each element's binding energies are tied to one measured line, so the functionals' agreement on their size shows little, and it's their changes between members that test them. The runs have a frozen core, and on our test molecules r²SCAN's 2p shifts of Al, Si, P and S were on average 6 to 7% larger than all-electron PySCF's, by up to 0.6 eV, and some metals' were off by as large a share or more. A small shift whose initial- and final-state parts nearly cancel can be off by a larger one. A member with unlike atoms of an element gives the sort that its note names. Unless the quantity names an element, that atom can be of another element from one member to the next, as the one that binds comes first. Outside metals each face has its own zero, its vacuum level, so a change of binding energy between faces includes that of their potentials, and spectra wouldn't show it as it stands. Members can differ in their site and coverage, and their own records have the known errors."], "members": [{"member": "hydroxylated monoclinic HfO₂(-111), with 2.3 terminal OH and 2.3 bridging OH per nm²", "note": "1s of N in HNMe2, bonded to H and 2 C, and to Hf of the surface; its sort is unchecked against measurements", "r²SCAN": 404.56, "HSE06": 404.65, "PBEsol": 404.62}, {"member": "amorphous SiO₂ with 4.1 OH per nm²", "note": "1s of N in HNMe2 (which has no bond to the surface), bonded to H and 2 C; its sort is unchecked against measurements", "r²SCAN": 405.87, "HSE06": 405.92, "PBEsol": 405.94}, {"member": "α-cristobalite SiO₂(101) with 4.9 single silanols per nm²", "note": "1s of N in HNMe2 (which has no bond to the surface), bonded to H and 2 C; its sort is unchecked against measurements", "r²SCAN": 405.21, "HSE06": 405.25, "PBEsol": 405.29}], "agreement": {"margin": 0.1, "all methods": {"on_each_member's_sign": {"agree": 3, "disagree": 0}, "on_each_pair's_order": {"agree": 3, "disagree": 0}}, "HSE06 against r²SCAN": {"on_each_member's_sign": {"agree": 3, "disagree": 0}, "on_each_pair's_order": {"agree": 3, "disagree": 0}, "mean_difference": 0.06, "mean_absolute_difference_as_percent_of_the_mean_size": 0.0, "mean_absolute_difference_in_changes_between_members_as_percent_of_their_mean_size": 3.8}, "PBEsol against r²SCAN": {"on_each_member's_sign": {"agree": 3, "disagree": 0}, "on_each_pair's_order": {"agree": 3, "disagree": 0}, "mean_difference": 0.07, "mean_absolute_difference_as_percent_of_the_mean_size": 0.0, "mean_absolute_difference_in_changes_between_members_as_percent_of_their_mean_size": 1.5}}}, {"quantity": "C 1s binding energy from the clean face's vacuum level, in eV", "methods_and_checks": ["Plane-wave PAW DFT in VASP 6.6.1, as the difference of total energies with and without a core hole, corrected on a surface for the hole's periodic images. Each functional takes the same structure, which r²SCAN+rVV10 in our DFT code relaxed, mostly from a learned potential's proposal. Each element's binding energies are tied to one measured line, so the functionals' agreement on their size shows little, and it's their changes between members that test them. The runs have a frozen core, and on our test molecules r²SCAN's 2p shifts of Al, Si, P and S were on average 6 to 7% larger than all-electron PySCF's, by up to 0.6 eV, and some metals' were off by as large a share or more. A small shift whose initial- and final-state parts nearly cancel can be off by a larger one. A member with unlike atoms of an element gives the sort that its note names. Unless the quantity names an element, that atom can be of another element from one member to the next, as the one that binds comes first. Outside metals each face has its own zero, its vacuum level, so a change of binding energy between faces includes that of their potentials, and spectra wouldn't show it as it stands. Members can differ in their site and coverage, and their own records have the known errors."], "members": [{"member": "hydroxylated monoclinic HfO₂(-111), with 2.3 terminal OH and 2.3 bridging OH per nm²", "note": "1s of C in HNMe2, bonded to 3 H and N; its sort is unchecked against measurements", "r²SCAN": 290.61, "HSE06": 290.66, "PBEsol": 290.55}, {"member": "amorphous SiO₂ with 4.1 OH per nm²", "note": "1s of C in HNMe2 (which has no bond to the surface), bonded to 3 H and N; its sort is unchecked against measurements", "r²SCAN": 291.45, "HSE06": 291.47, "PBEsol": 291.39}, {"member": "α-cristobalite SiO₂(101) with 4.9 single silanols per nm²", "note": "1s of C in HNMe2 (which has no bond to the surface), bonded to 3 H and N; its sort is unchecked against measurements", "r²SCAN": 291.32, "HSE06": 291.34, "PBEsol": 291.28}], "agreement": {"margin": 0.1, "all methods": {"on_each_member's_sign": {"agree": 3, "disagree": 0}, "on_each_pair's_order": {"agree": 3, "disagree": 0}}, "HSE06 against r²SCAN": {"on_each_member's_sign": {"agree": 3, "disagree": 0}, "on_each_pair's_order": {"agree": 3, "disagree": 0}, "mean_difference": 0.03, "mean_absolute_difference_as_percent_of_the_mean_size": 0.0, "mean_absolute_difference_in_changes_between_members_as_percent_of_their_mean_size": 3.6}, "PBEsol against r²SCAN": {"on_each_member's_sign": {"agree": 3, "disagree": 0}, "on_each_pair's_order": {"agree": 3, "disagree": 0}, "mean_difference": -0.0533, "mean_absolute_difference_as_percent_of_the_mean_size": 0.0, "mean_absolute_difference_in_changes_between_members_as_percent_of_their_mean_size": 2.4}}}]}